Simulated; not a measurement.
{"formula": "HgIn4P4S", "space_group": "R3m", "property": "point defect", "of": {"defect": "Hg on In's site", "site": ["In", "3a", 0, 0, 0.5969]}, "method": {"name": "r²SCAN+rVV10 supercell at one k-point, searched from several starting structures in PBEsol, corrected for its size, and set against HSE06's band edges", "program": "VASP 6.6.1, with our DFT code for the band edges and the permittivity, and pydefect 0.10.1 for the correction"}, "notes": ["Charges from +3 to −1 were calculated, in a supercell of 70 atoms whose images lie 11.0 Å apart. There, at one mean-value k-point, away from Γ, VASP relaxed 17 defect structures with PBEsol, and then, with r²SCAN+rVV10, the best at each charge that the defect held. A relaxation stops, often at its first step in the second functional, once it is predicted to gain under 4 meV more in the first or 8 meV in the second, and that gain is counted. One that runs out of steps may have up to 50 meV left. The size correction (after Kumagai and Oba) uses a static permittivity of 13.1 to 15.1 by axis. Of three sites it is on the one that is lowest at a charge of −1, by 0.04 and 0.16 eV in PBEsol. Its other charges were started only there, and on another site its levels may differ. Of the four sites that In has, only three were calculated.", "Only the nearest neighbours are listed, so longer bonds may be left out.", "The remaining notes are on the crystal's structure and ground state.", "Without spin–orbit coupling, a narrow gap in r²SCAN+rVV10 of a compound of Sb, Te, Hg or Tl can be too wide as well as too narrow."], "structure": {"cell": {"a": 4.158, "c": 51.099}, "sites": [["Hg", "3a", 0, 0, 0], ["In", "3a", 0, 0, 0.1974], ["In", "3a", 0, 0, 0.3976], ["In", "3a", 0, 0, 0.5969], ["In", "3a", 0, 0, 0.7975], ["P", "3a", 0, 0, 0.0481], ["P", "3a", 0, 0, 0.2474], ["P", "3a", 0, 0, 0.4477], ["P", "3a", 0, 0, 0.8475], ["S", "3a", 0, 0, 0.6455]], "relaxed_in": "r²SCAN+rVV10", "starting_structure": "a calculated one, made by putting other elements into a structure from the Materials Project or the Crystallography Open Database and relaxing it with the learned potential PET-OMat"}, "values": {"host_band_gap_eV": 1.17, "stable_charges": [0, -1], "transition_levels": [{"charges": "0/-1", "above_valence_band_eV": 0.04, "below_conduction_band_eV": 1.13, "kind": "shallow acceptor"}], "formation_energy_with_fermi_level_at_valence_band_top_eV": {"+1": 1.7, "0": 1.41, "-1": 1.45}, "formation_energy_with_fermi_level_in_mid_gap_eV": 0.86, "growth_for_these_energies": {"favours_the_defect": "most", "chemical_potentials_from_elements_at_0_K_eV": {"Hg": 0.0, "In": -0.7}, "in_equilibrium_with": ["the phases into which the crystal would decompose, in its place", "elemental Hg", "elemental P", "solid InP from the Materials Project"]}}, "ground_state": {"method": "r²SCAN+rVV10", "program": "our DFT code", "energy_above_hull_meV_per_atom": 26, "magnetic_order": "none"}, "notes_on_the_results": {"notes": ["Aligned by the mean electrostatic potential, HSE06's valence-band top lies 0.24 eV below r²SCAN+rVV10's, and its conduction-band bottom 0.16 eV above r²SCAN+rVV10's, whose gap is 0.77 eV with the supercell's settings. These values leave out spin–orbit coupling, which narrows the ground state's gap by 0.04 eV. Unless it is said below, a deep level stays put while those edges move, so its depth changes by that edge's shift.", "The level (0/−1) is shallow: no deeper state of its hole was found by a search that began in PBEsol, and a hydrogen-like model with a calculated band mass of 0.54 free-electron masses binds it by roughly 0.035 eV. No positive state was found to be stable in the gap (though the crossing (+1/−1) lies only 0.12 eV inside the valence band).", "At a charge of −1, it has 3 P at 2.51 Å and 1 S at 2.64 Å, where In had 1 S at 2.48 Å and 3 P at 2.54 Å.", "At a charge of +1 it or the atoms near it can rearrange, but the best such structure that was found misses being stable by 0.28 eV where it comes nearest: it has 3 P at 2.46 to 2.51 Å and 1 S at 2.86 Å, where In had 1 S at 2.48 Å and 3 P at 2.54 Å, and lies 0.3 Å off the site, and 2 S atoms have moved 0.9 to 1.2 Å off their sites, and two S have formed a bond of 2.11 Å.", "These energies put the crystal 26 meV per atom above its competing phases of other formulas, which is within the functional's error, so it is taken as level with them, which narrows the chemical potentials' range or fixes them."], "on_the_method": {"known_error": "This sort of defect wasn't checked systematically, but donors' levels deeper than 0.1 eV were 0.4 eV from measured ones on average, and anion vacancies' 0.6 eV; formation energies were 0.5 eV off for Schottky and Frenkel pairs, nearly all in halides, and a like calculation of neutral oxygen vacancies was 0.8 eV off."}}, "run_times": {"this_property": ["Our DFT code, r²SCAN single point, 2 runs (10 atoms): 12 s (49 k-points) and 19 s (196 k-points) on 4 vCPUs (AMD EPYC).", "Our DFT code, r²SCAN single point with band energies, 2 runs (10 atoms, 121 k-points): 11 s (bands at 3 k-points) and 28 s (bands at 72 k-points) on 4 vCPUs (AMD EPYC).", "Our DFT code, HSE06 single point with band energies (10 atoms, 100 k-points, bands at 1 k-point): 29 min on 16 vCPUs (AMD EPYC).", "Our DFT code, r²SCAN single point with band energies (10 atoms, 100 k-points, bands at 4 k-points): 9 s on 4 vCPUs (AMD EPYC).", "Our DFT code, r²SCAN DFPT Γ-point phonons, permittivity and Born charges with their ground state (10 atoms, 121 k-points, 800-point k-mesh for the density and further k-points of its own for the field's response): 1.8 min on 16 vCPUs (AMD EPYC).", "pydefect, finite-size charge corrections, 17 runs: 2 to 5 s each on 4 vCPUs (Intel Xeon), summing to 58 s.", "Its runs, timed or not, include those on the perfect crystal, and any on an element, but not those behind its hull of competing phases."]}}